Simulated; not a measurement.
{"formula": "CaEuAsCl", "space_group": "R3m", "property": "magnetic ground state among collinear orders", "method": {"name": "r²SCAN+rVV10", "program": "dft", "known_error": "On compounds whose moments are Eu's in our tests, it told rightly whether a magnet has a net moment or is an antiferromagnet in 40 of 65, gave a net moment to 25 of the 51 antiferromagnets, and gave moments to all 6 that have no magnetic order. Its competing phases and elements may have used any of our builds. Put on one zero, their energies agreed within 0.13 meV per atom in nine of ten, but about one magnetic run in fifty ended in another state."}, "notes": ["The moments are spins alone, and a site's is that within a sphere whose radius is about 0.4 of its atom's shortest bond.", "The polarisation is averaged over about 0.1 eV.", "r²SCAN can make the volume of a compound of divalent Eu 5% too small."], "caution": "Some of these results are doubtful; see the notes after them.", "structure": {"cell": {"a": 4.297, "c": 20.296}, "sites": [["Ca", "3a", 0, 0, 0], ["Eu", "3a", 0, 0, 0.4852], ["As", "3a", 0, 0, 0.7392], ["Cl", "3a", 0, 0, 0.2438]], "relaxed_in": "r²SCAN+rVV10", "starting_structure": "a calculated one from the Open Quantum Materials Database"}, "values": {"magnetic_order": "ferromagnetic", "kind_of_order_is_decided_in_this_method": false, "net_moment_μB_per_formula_unit": 7.0, "magnetisation_T": 0.75, "site_moments_μB": {"Eu": 6.83, "As": -0.06}, "spin_polarisation_at_fermi_level_percent": 99, "whole_band_gap_of_the_insulating_spin_eV": 1.55, "list_of_orders": [{"order": "parallel spins", "energy_meV_per_magnetic_atom": 0}, {"order": "spins opposed in none of the Eu–Eu pairs at 4.30 Å, all at 7.21 Å and none at 7.44 Å", "energy_meV_per_magnetic_atom": 3.0}, {"order": "spins opposed in 2/3 of the Eu–Eu pairs at 4.30 Å, 2/3 at 7.21 Å and 2/3 at 7.44 Å", "energy_meV_per_magnetic_atom": 12.1}, {"order": "spins opposed in 2/3 of the Eu–Eu pairs at 4.30 Å, 2/3 at 7.21 Å and 1/3 at 7.44 Å", "energy_meV_per_magnetic_atom": 12.5}]}, "ground_state": {"method": "r²SCAN+rVV10", "program": "dft", "energy_above_hull_meV_per_atom": 30}, "notes_on_the_results": {"notes": ["By their coarse meshes of k-points, the list's energies can be several meV off.", "The magnetic order is undecided, since the lowest states are too close to rank with confidence. One of them has opposed spins and no net moment, and the values are for another.", "This is the lowest state found from six collinear starts. The list's distances and energies, per Eu, are from rougher runs with fewer k-points, on the structure relaxed from parallel spins. With the full k-points, and relaxed only where that promised a gain, the best other state lies 2.8 meV per Eu higher. The list leaves out further states, from +12.5 up.", "It is a half-metal, with its gap in the minority spin. r²SCAN puts europium's filled 4f states too high, which often closes a gap, and then makes its magnetic order and spin polarisation unreliable. In that functional the crystal's electrons nearly fill whole bands, so the real one may well be a semiconductor.", "r²SCAN+rVV10 can choose the wrong magnetic order in a metal."]}}